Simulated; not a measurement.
{"formula": "NbCoP", "space_group": "Pnma", "property": "vacancy", "of": {"defect": "P vacancy", "charge": 0}, "method": {"name": "r²SCAN supercell, relaxed in a fixed cell", "program": "dft", "known_error": "In 25 pure metals the vacancy's energy was 0.3 eV from the measured one on average and up to 1.1 eV off; no alloy or metallic compound was checked, and of magnetic compounds only two oxides, whose O vacancies were 0.3 and 0.9 eV too high."}, "notes": ["It is in a ferromagnetic supercell of 48 atoms that repeats every 9.3 Å.", "In the compound the chemical potential of P is at most its element's, and wherever it is lower, the vacancy costs less by as much.", "The remaining notes are on the crystal's structure and ground state.", "r²SCAN can give a metal moments that are too large, or that the real one lacks, and can choose the wrong order."], "values": {"formation_energy_with_its_atom_put_in_its_element_eV": 3.72, "the_same_with_no_atom_moved_eV": 4.06, "element_as": "black P (space group Cmce; measured enthalpies usually start from red P or else from white P, which lies higher)", "change_of_net_moment_muB": -3.8}, "structure": {"cell": {"a": 6.11, "b": 3.578, "c": 6.951}, "sites": [["Nb", "4c", 0.0218, 0.25, 0.1724], ["Co", "4c", 0.1436, 0.25, 0.5644], ["P", "4c", 0.2803, 0.25, 0.881]], "relaxed_in": "r²SCAN", "starting_structure": "a calculated one from the Materials Project"}, "ground_state": {"method": "r²SCAN", "program": "dft", "energy_above_hull_meV_per_atom": 0, "magnetic_order": "ferromagnetic"}, "notes_on_the_results": {"notes": ["Relaxing moves the nearest atoms: 4 Co by between 0.01 Å inwards and 0.10 Å outwards; 5 Nb by 0.10 Å inwards on average.", "A learned potential (PET-OMat) gave DFT its first guess, and found no other low minimum by pushing the atoms around this vacancy."]}, "run_times": {"this_property": ["The learned potential PET-OMat, relaxations of a supercell with a vacancy (47 atoms, 1 defect position): 23 s on 16 vCPUs (AMD EPYC).", "r²SCAN relaxation in a fixed cell, 2 runs (3×3×3 k-mesh, spin-polarised): 58 s (48 atoms, 4 steps) and 1.8 min (47 atoms, 5 steps) on 16 vCPUs (AMD EPYC).", "r²SCAN single point, 3 runs (spin-polarised): from 24 s (12 atoms, 1,024 k-points) to 5.4 min (47 atoms, 256 k-points) on 16 vCPUs (AMD EPYC), summing to 7.0 min.", "r²SCAN single point (12 atoms, 108 k-points, spin-polarised): 16 s on 4 vCPUs (AMD EPYC).", "Together these used 2.7 vCPU-hours.", "Its runs, timed or not, include those on the perfect crystal, but not any shared ones behind its element's energy."]}}